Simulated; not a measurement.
{"series": "Selective deposition: each inhibitor on β-Si₃N₄(0001) with 6.0 Cl and 6.0 NH per nm²", "what_changes": "the inhibitor", "about": "These values are gathered from the members' own records, and the series may have further members that aren't given here. A pair of members is compared in the methods that have both. The methods disagree on it if two put it in opposite orders, each by more than any stated margin, and it's otherwise too close to tell if one is within that margin. Signs are counted likewise. A percentage is null where the mean size is within the margin. Agreement between methods doesn't show that they're right.", "quantities": [{"quantity": "the whole molecule's adsorption energy, in eV", "methods_and_checks": ["Plane-wave PAW DFT on slabs in the DFT code. Learned potentials proposed the structures, r²SCAN+rVV10 converged them, and any other method is a single point on those. Energies have no zero-point terms. The fastest of the searched reactions is taken for each member, by transition-state theory at 250 °C and 10 Pa, so its sort can change along the series. No rate can exceed the gas's collisions with a site. A star marks what is bound to the surface, and an amorphous face is one small patch, whose sites may not be typical. A product can fall back until its by-product leaves, or until a further step uses it up, which is assumed to take a second. An H atom that splits off an arriving molecule on a metal is assumed not to return. This method's transition states missed our check against measurements: r²SCAN+rVV10 put 18 of 19, mostly of small molecules on silicon and metals, lower against the gas than experiments do, and was off by 0.38 eV on average (76% of their mean size, or 3.7 decades in a rate at 250 °C), and rev-vdW-DF2 by 0.30 eV (59%). A second check judged r²SCAN+rVV10's mean errors by pass marks that we fixed beforehand. Its measurements are mostly of small molecules, and its desorptions mostly of weakly bound ones, near 200 K. The 55 free-energy barriers to desorption from metals were 22% off, mostly too high, which passes, but is no better than guessing one value for all (rev-vdW-DF2 was 30% off, mostly too low, and misses). Without Au and Ag r²SCAN+rVV10's error is 32%, which would miss. The 31 on bare oxides and graphite were 18% off, which passes (rev-vdW-DF2 was 29% off, and misses). The 20 prefactors of desorption were 1.5 decades off, mostly too high, which only just passes, but is no better than guessing one value for all. The 16 free-energy barriers to a first reaction on metals were 26% off, mostly too low, which misses (rev-vdW-DF2 was 26% off, mostly too low, and misses). The 14 free-energy barriers to a layer's decomposition on metals were 51% off, mostly too high, which misses, and is no better than guessing one value for all (rev-vdW-DF2 was 50% off, and misses). The worst was four times too high, in a perfect layer that left its fragments no free site, and 3 more layers gave no value. The 10 chances that a precursor reacts at a collision were 4.2 decades off, too high in 8, which misses, and is no better than guessing one value for all (rev-vdW-DF2 was 4.0 decades off, too high in 8, and misses). About half of those references are our estimates from the dose that saturates a face, whereas the calculation is for its best site. The 12 chances that H₂ or CH₄ reacts at a collision with a metal were 1.6 decades off, too high in 12, which passes (rev-vdW-DF2 was 1.0 decades off, too high in 10, and passes). The 43 full layers' densities were 27% off, which misses. On metals the outcome was right for 42 of 43 molecules that react on heating, and 18 of 27 that leave whole, which misses. Another 5 of its slowest cases hadn't ended. No rate was checked for a precursor of Mo, Ru or Hf, on a native oxide, or for any precursor on a layer. These are calculated steps on ideal slabs, and no forecast of whether or where a film grows, even where the methods agree. A rule that we built on such steps called 22 of 50 published cases of selective deposition rightly (44%), where always saying “no selectivity” gets 25."], "members": [{"member": "BuSH [butanethiol]", "r²SCAN+rVV10": -0.37, "rev-vdW-DF2": -0.35, "optB88-vdW": -0.49, "HSE06-D3(BJ)": -0.43, "ωB97M-V": -0.42}, {"member": "SiMe₃(NMe₂) [(dimethylamino)trimethylsilane]", "r²SCAN+rVV10": -0.41, "rev-vdW-DF2": -0.39, "optB88-vdW": -0.57, "HSE06-D3(BJ)": -0.49, "ωB97M-V": -0.47}, {"member": "aniline", "r²SCAN+rVV10": -0.41, "rev-vdW-DF2": -0.36, "optB88-vdW": -0.51, "HSE06-D3(BJ)": -0.46, "ωB97M-V": -0.46}], "agreement": {"margin": 0.03, "all methods": {"on_each_member's_sign": {"agree": 3, "disagree": 0}, "on_each_pair's_order": {"agree": 1, "disagree": 0, "too_close_to_tell": 2}}, "rev-vdW-DF2 against r²SCAN+rVV10": {"on_each_member's_sign": {"agree": 3, "disagree": 0}, "on_each_pair's_order": {"agree": 1, "disagree": 0, "too_close_to_tell": 2}, "mean_difference": 0.03, "mean_absolute_difference_as_percent_of_the_mean_size": 7.6, "mean_absolute_difference_in_changes_between_members_as_percent_of_their_mean_size": null}, "optB88-vdW against r²SCAN+rVV10": {"on_each_member's_sign": {"agree": 3, "disagree": 0}, "on_each_pair's_order": {"agree": 1, "disagree": 0, "too_close_to_tell": 2}, "mean_difference": -0.127, "mean_absolute_difference_as_percent_of_the_mean_size": 31.9, "mean_absolute_difference_in_changes_between_members_as_percent_of_their_mean_size": null}, "HSE06-D3(BJ) against r²SCAN+rVV10": {"on_each_member's_sign": {"agree": 3, "disagree": 0}, "on_each_pair's_order": {"agree": 1, "disagree": 0, "too_close_to_tell": 2}, "mean_difference": -0.0633, "mean_absolute_difference_as_percent_of_the_mean_size": 16.0, "mean_absolute_difference_in_changes_between_members_as_percent_of_their_mean_size": null}, "ωB97M-V against r²SCAN+rVV10": {"on_each_member's_sign": {"agree": 3, "disagree": 0}, "on_each_pair's_order": {"agree": 2, "disagree": 0, "too_close_to_tell": 1}, "mean_difference": -0.0533, "mean_absolute_difference_as_percent_of_the_mean_size": 13.4, "mean_absolute_difference_in_changes_between_members_as_percent_of_their_mean_size": null}}}, {"quantity": "the energy of the fastest reaction's top, from the reactants, in eV", "methods_and_checks": ["Plane-wave PAW DFT on slabs in the DFT code. Learned potentials proposed the structures, r²SCAN+rVV10 converged them, and any other method is a single point on those. Energies have no zero-point terms. The fastest of the searched reactions is taken for each member, by transition-state theory at 250 °C and 10 Pa, so its sort can change along the series. No rate can exceed the gas's collisions with a site. A star marks what is bound to the surface, and an amorphous face is one small patch, whose sites may not be typical. A product can fall back until its by-product leaves, or until a further step uses it up, which is assumed to take a second. An H atom that splits off an arriving molecule on a metal is assumed not to return. This method's transition states missed our check against measurements: r²SCAN+rVV10 put 18 of 19, mostly of small molecules on silicon and metals, lower against the gas than experiments do, and was off by 0.38 eV on average (76% of their mean size, or 3.7 decades in a rate at 250 °C), and rev-vdW-DF2 by 0.30 eV (59%). A second check judged r²SCAN+rVV10's mean errors by pass marks that we fixed beforehand. Its measurements are mostly of small molecules, and its desorptions mostly of weakly bound ones, near 200 K. The 55 free-energy barriers to desorption from metals were 22% off, mostly too high, which passes, but is no better than guessing one value for all (rev-vdW-DF2 was 30% off, mostly too low, and misses). Without Au and Ag r²SCAN+rVV10's error is 32%, which would miss. The 31 on bare oxides and graphite were 18% off, which passes (rev-vdW-DF2 was 29% off, and misses). The 20 prefactors of desorption were 1.5 decades off, mostly too high, which only just passes, but is no better than guessing one value for all. The 16 free-energy barriers to a first reaction on metals were 26% off, mostly too low, which misses (rev-vdW-DF2 was 26% off, mostly too low, and misses). The 14 free-energy barriers to a layer's decomposition on metals were 51% off, mostly too high, which misses, and is no better than guessing one value for all (rev-vdW-DF2 was 50% off, and misses). The worst was four times too high, in a perfect layer that left its fragments no free site, and 3 more layers gave no value. The 10 chances that a precursor reacts at a collision were 4.2 decades off, too high in 8, which misses, and is no better than guessing one value for all (rev-vdW-DF2 was 4.0 decades off, too high in 8, and misses). About half of those references are our estimates from the dose that saturates a face, whereas the calculation is for its best site. The 12 chances that H₂ or CH₄ reacts at a collision with a metal were 1.6 decades off, too high in 12, which passes (rev-vdW-DF2 was 1.0 decades off, too high in 10, and passes). The 43 full layers' densities were 27% off, which misses. On metals the outcome was right for 42 of 43 molecules that react on heating, and 18 of 27 that leave whole, which misses. Another 5 of its slowest cases hadn't ended. No rate was checked for a precursor of Mo, Ru or Hf, on a native oxide, or for any precursor on a layer. These are calculated steps on ideal slabs, and no forecast of whether or where a film grows, even where the methods agree. A rule that we built on such steps called 22 of 50 published cases of selective deposition rightly (44%), where always saying “no selectivity” gets 25."], "members": [{"member": "BuSH [butanethiol]", "note": "Cl* + BuSH → SBu* + HCl.", "r²SCAN+rVV10": 1.54, "rev-vdW-DF2": 1.44, "optB88-vdW": 1.32, "HSE06-D3(BJ)": 1.55, "ωB97M-V": 1.65}, {"member": "SiMe₃(NMe₂) [(dimethylamino)trimethylsilane]", "note": "Cl* + SiMe₃(NMe₂) → NMe₂* + SiMe₃Cl. One of its bonds parts where no saddle was located, so its saddle is that of another stage.", "r²SCAN+rVV10": 3.26, "rev-vdW-DF2": 3.15, "optB88-vdW": 2.97, "HSE06-D3(BJ)": 3.34, "ωB97M-V": 3.28}, {"member": "aniline", "note": "Cl* + aniline → NHPh* + HCl.", "r²SCAN+rVV10": 1.34, "rev-vdW-DF2": 1.29, "optB88-vdW": 1.18, "HSE06-D3(BJ)": 1.31, "ωB97M-V": 1.29}], "agreement": {"margin": 0.03, "all methods": {"on_each_member's_sign": {"agree": 3, "disagree": 0}, "on_each_pair's_order": {"agree": 3, "disagree": 0}}, "rev-vdW-DF2 against r²SCAN+rVV10": {"on_each_member's_sign": {"agree": 3, "disagree": 0}, "on_each_pair's_order": {"agree": 3, "disagree": 0}, "mean_difference": -0.0867, "mean_absolute_difference_as_percent_of_the_mean_size": 4.2, "mean_absolute_difference_in_changes_between_members_as_percent_of_their_mean_size": 3.1}, "optB88-vdW against r²SCAN+rVV10": {"on_each_member's_sign": {"agree": 3, "disagree": 0}, "on_each_pair's_order": {"agree": 3, "disagree": 0}, "mean_difference": -0.223, "mean_absolute_difference_as_percent_of_the_mean_size": 10.9, "mean_absolute_difference_in_changes_between_members_as_percent_of_their_mean_size": 6.8}, "HSE06-D3(BJ) against r²SCAN+rVV10": {"on_each_member's_sign": {"agree": 3, "disagree": 0}, "on_each_pair's_order": {"agree": 3, "disagree": 0}, "mean_difference": 0.02, "mean_absolute_difference_as_percent_of_the_mean_size": 2.0, "mean_absolute_difference_in_changes_between_members_as_percent_of_their_mean_size": 5.7}, "ωB97M-V against r²SCAN+rVV10": {"on_each_member's_sign": {"agree": 3, "disagree": 0}, "on_each_pair's_order": {"agree": 3, "disagree": 0}, "mean_difference": 0.0267, "mean_absolute_difference_as_percent_of_the_mean_size": 2.9, "mean_absolute_difference_in_changes_between_members_as_percent_of_their_mean_size": 8.3}}}, {"quantity": "the fastest reaction's barrier from the bound molecule, in eV", "methods_and_checks": ["Plane-wave PAW DFT on slabs in the DFT code. Learned potentials proposed the structures, r²SCAN+rVV10 converged them, and any other method is a single point on those. Energies have no zero-point terms. The fastest of the searched reactions is taken for each member, by transition-state theory at 250 °C and 10 Pa, so its sort can change along the series. No rate can exceed the gas's collisions with a site. A star marks what is bound to the surface, and an amorphous face is one small patch, whose sites may not be typical. A product can fall back until its by-product leaves, or until a further step uses it up, which is assumed to take a second. An H atom that splits off an arriving molecule on a metal is assumed not to return. This method's transition states missed our check against measurements: r²SCAN+rVV10 put 18 of 19, mostly of small molecules on silicon and metals, lower against the gas than experiments do, and was off by 0.38 eV on average (76% of their mean size, or 3.7 decades in a rate at 250 °C), and rev-vdW-DF2 by 0.30 eV (59%). A second check judged r²SCAN+rVV10's mean errors by pass marks that we fixed beforehand. Its measurements are mostly of small molecules, and its desorptions mostly of weakly bound ones, near 200 K. The 55 free-energy barriers to desorption from metals were 22% off, mostly too high, which passes, but is no better than guessing one value for all (rev-vdW-DF2 was 30% off, mostly too low, and misses). Without Au and Ag r²SCAN+rVV10's error is 32%, which would miss. The 31 on bare oxides and graphite were 18% off, which passes (rev-vdW-DF2 was 29% off, and misses). The 20 prefactors of desorption were 1.5 decades off, mostly too high, which only just passes, but is no better than guessing one value for all. The 16 free-energy barriers to a first reaction on metals were 26% off, mostly too low, which misses (rev-vdW-DF2 was 26% off, mostly too low, and misses). The 14 free-energy barriers to a layer's decomposition on metals were 51% off, mostly too high, which misses, and is no better than guessing one value for all (rev-vdW-DF2 was 50% off, and misses). The worst was four times too high, in a perfect layer that left its fragments no free site, and 3 more layers gave no value. The 10 chances that a precursor reacts at a collision were 4.2 decades off, too high in 8, which misses, and is no better than guessing one value for all (rev-vdW-DF2 was 4.0 decades off, too high in 8, and misses). About half of those references are our estimates from the dose that saturates a face, whereas the calculation is for its best site. The 12 chances that H₂ or CH₄ reacts at a collision with a metal were 1.6 decades off, too high in 12, which passes (rev-vdW-DF2 was 1.0 decades off, too high in 10, and passes). The 43 full layers' densities were 27% off, which misses. On metals the outcome was right for 42 of 43 molecules that react on heating, and 18 of 27 that leave whole, which misses. Another 5 of its slowest cases hadn't ended. No rate was checked for a precursor of Mo, Ru or Hf, on a native oxide, or for any precursor on a layer. These are calculated steps on ideal slabs, and no forecast of whether or where a film grows, even where the methods agree. A rule that we built on such steps called 22 of 50 published cases of selective deposition rightly (44%), where always saying “no selectivity” gets 25."], "members": [{"member": "BuSH [butanethiol]", "note": "Cl* + BuSH → SBu* + HCl.", "r²SCAN+rVV10": 1.91, "rev-vdW-DF2": 1.79, "optB88-vdW": 1.82, "HSE06-D3(BJ)": 1.99, "ωB97M-V": 2.07}, {"member": "SiMe₃(NMe₂) [(dimethylamino)trimethylsilane]", "note": "Cl* + SiMe₃(NMe₂) → NMe₂* + SiMe₃Cl. One of its bonds parts where no saddle was located, so its saddle is that of another stage.", "r²SCAN+rVV10": 3.67, "rev-vdW-DF2": 3.54, "optB88-vdW": 3.54, "HSE06-D3(BJ)": 3.83, "ωB97M-V": 3.74}, {"member": "aniline", "note": "Cl* + aniline → NHPh* + HCl.", "r²SCAN+rVV10": 1.76, "rev-vdW-DF2": 1.65, "optB88-vdW": 1.69, "HSE06-D3(BJ)": 1.78, "ωB97M-V": 1.75}], "agreement": {"margin": 0.03, "all methods": {"on_each_member's_sign": {"agree": 3, "disagree": 0}, "on_each_pair's_order": {"agree": 3, "disagree": 0}}, "rev-vdW-DF2 against r²SCAN+rVV10": {"on_each_member's_sign": {"agree": 3, "disagree": 0}, "on_each_pair's_order": {"agree": 3, "disagree": 0}, "mean_difference": -0.12, "mean_absolute_difference_as_percent_of_the_mean_size": 4.9, "mean_absolute_difference_in_changes_between_members_as_percent_of_their_mean_size": 1.0}, "optB88-vdW against r²SCAN+rVV10": {"on_each_member's_sign": {"agree": 3, "disagree": 0}, "on_each_pair's_order": {"agree": 3, "disagree": 0}, "mean_difference": -0.0967, "mean_absolute_difference_as_percent_of_the_mean_size": 4.0, "mean_absolute_difference_in_changes_between_members_as_percent_of_their_mean_size": 3.1}, "HSE06-D3(BJ) against r²SCAN+rVV10": {"on_each_member's_sign": {"agree": 3, "disagree": 0}, "on_each_pair's_order": {"agree": 3, "disagree": 0}, "mean_difference": 0.0867, "mean_absolute_difference_as_percent_of_the_mean_size": 3.5, "mean_absolute_difference_in_changes_between_members_as_percent_of_their_mean_size": 7.3}, "ωB97M-V against r²SCAN+rVV10": {"on_each_member's_sign": {"agree": 3, "disagree": 0}, "on_each_pair's_order": {"agree": 3, "disagree": 0}, "mean_difference": 0.0733, "mean_absolute_difference_as_percent_of_the_mean_size": 3.3, "mean_absolute_difference_in_changes_between_members_as_percent_of_their_mean_size": 8.9}}}, {"quantity": "the fastest reaction's effective free-energy barrier G at 250 °C and 10 Pa, in eV, such that its rate for a site is (kT/h) exp(−G/kT)", "methods_and_checks": ["Plane-wave PAW DFT on slabs in the DFT code. Learned potentials proposed the structures, r²SCAN+rVV10 converged them, and any other method is a single point on those. Energies have no zero-point terms. The fastest of the searched reactions is taken for each member, by transition-state theory at 250 °C and 10 Pa, so its sort can change along the series. No rate can exceed the gas's collisions with a site. A star marks what is bound to the surface, and an amorphous face is one small patch, whose sites may not be typical. A product can fall back until its by-product leaves, or until a further step uses it up, which is assumed to take a second. An H atom that splits off an arriving molecule on a metal is assumed not to return. This method's transition states missed our check against measurements: r²SCAN+rVV10 put 18 of 19, mostly of small molecules on silicon and metals, lower against the gas than experiments do, and was off by 0.38 eV on average (76% of their mean size, or 3.7 decades in a rate at 250 °C), and rev-vdW-DF2 by 0.30 eV (59%). A second check judged r²SCAN+rVV10's mean errors by pass marks that we fixed beforehand. Its measurements are mostly of small molecules, and its desorptions mostly of weakly bound ones, near 200 K. The 55 free-energy barriers to desorption from metals were 22% off, mostly too high, which passes, but is no better than guessing one value for all (rev-vdW-DF2 was 30% off, mostly too low, and misses). Without Au and Ag r²SCAN+rVV10's error is 32%, which would miss. The 31 on bare oxides and graphite were 18% off, which passes (rev-vdW-DF2 was 29% off, and misses). The 20 prefactors of desorption were 1.5 decades off, mostly too high, which only just passes, but is no better than guessing one value for all. The 16 free-energy barriers to a first reaction on metals were 26% off, mostly too low, which misses (rev-vdW-DF2 was 26% off, mostly too low, and misses). The 14 free-energy barriers to a layer's decomposition on metals were 51% off, mostly too high, which misses, and is no better than guessing one value for all (rev-vdW-DF2 was 50% off, and misses). The worst was four times too high, in a perfect layer that left its fragments no free site, and 3 more layers gave no value. The 10 chances that a precursor reacts at a collision were 4.2 decades off, too high in 8, which misses, and is no better than guessing one value for all (rev-vdW-DF2 was 4.0 decades off, too high in 8, and misses). About half of those references are our estimates from the dose that saturates a face, whereas the calculation is for its best site. The 12 chances that H₂ or CH₄ reacts at a collision with a metal were 1.6 decades off, too high in 12, which passes (rev-vdW-DF2 was 1.0 decades off, too high in 10, and passes). The 43 full layers' densities were 27% off, which misses. On metals the outcome was right for 42 of 43 molecules that react on heating, and 18 of 27 that leave whole, which misses. Another 5 of its slowest cases hadn't ended. No rate was checked for a precursor of Mo, Ru or Hf, on a native oxide, or for any precursor on a layer. These are calculated steps on ideal slabs, and no forecast of whether or where a film grows, even where the methods agree. A rule that we built on such steps called 22 of 50 published cases of selective deposition rightly (44%), where always saying “no selectivity” gets 25."], "members": [{"member": "BuSH [butanethiol]", "note": "Cl* + BuSH → SBu* + HCl. In r²SCAN+rVV10 that rate is 10^-17.0 s⁻¹.", "r²SCAN+rVV10": 3.12, "rev-vdW-DF2": 3.02, "optB88-vdW": 2.9, "HSE06-D3(BJ)": 3.13, "ωB97M-V": 3.22}, {"member": "SiMe₃(NMe₂) [(dimethylamino)trimethylsilane]", "note": "Cl* + SiMe₃(NMe₂) → NMe₂* + SiMe₃Cl. One of its bonds parts where no saddle was located, so its saddle is that of another stage. In r²SCAN+rVV10 that rate is 10^-36.9 s⁻¹.", "r²SCAN+rVV10": 5.19, "rev-vdW-DF2": 5.07, "optB88-vdW": 4.9, "HSE06-D3(BJ)": 5.27, "ωB97M-V": 5.2}, {"member": "aniline", "note": "Cl* + aniline → NHPh* + HCl. In r²SCAN+rVV10 that rate is 10^-15.6 s⁻¹.", "r²SCAN+rVV10": 2.97, "rev-vdW-DF2": 2.92, "optB88-vdW": 2.8, "HSE06-D3(BJ)": 2.94, "ωB97M-V": 2.92}], "agreement": {"margin": 0.05, "all methods": {"on_each_member's_sign": {"agree": 3, "disagree": 0}, "on_each_pair's_order": {"agree": 3, "disagree": 0}}, "rev-vdW-DF2 against r²SCAN+rVV10": {"on_each_member's_sign": {"agree": 3, "disagree": 0}, "on_each_pair's_order": {"agree": 3, "disagree": 0}, "mean_difference": -0.09, "mean_absolute_difference_as_percent_of_the_mean_size": 2.4, "mean_absolute_difference_in_changes_between_members_as_percent_of_their_mean_size": 3.2}, "optB88-vdW against r²SCAN+rVV10": {"on_each_member's_sign": {"agree": 3, "disagree": 0}, "on_each_pair's_order": {"agree": 3, "disagree": 0}, "mean_difference": -0.227, "mean_absolute_difference_as_percent_of_the_mean_size": 6.0, "mean_absolute_difference_in_changes_between_members_as_percent_of_their_mean_size": 5.4}, "HSE06-D3(BJ) against r²SCAN+rVV10": {"on_each_member's_sign": {"agree": 3, "disagree": 0}, "on_each_pair's_order": {"agree": 3, "disagree": 0}, "mean_difference": 0.02, "mean_absolute_difference_as_percent_of_the_mean_size": 1.1, "mean_absolute_difference_in_changes_between_members_as_percent_of_their_mean_size": 5.0}, "ωB97M-V against r²SCAN+rVV10": {"on_each_member's_sign": {"agree": 3, "disagree": 0}, "on_each_pair's_order": {"agree": 3, "disagree": 0}, "mean_difference": 0.02, "mean_absolute_difference_as_percent_of_the_mean_size": 1.4, "mean_absolute_difference_in_changes_between_members_as_percent_of_their_mean_size": 6.8}}}]}